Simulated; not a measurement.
{"material": "amorphous SiO₂/largely crystalline HfO₂ with an oxide layer of 50% Ba and 50% Ca", "family": "dipole layers between amorphous silica and largely crystalline hafnia", "design": {"dopant": "Ca", "codopant": "Ba", "share": 50}, "added_cations_1e14_per_cm2": {"Ba": 3.63, "Ca": 3.63}, "method": "Learned potentials made this structure. NEP89 quenched the two films, and PET-MAD relaxed them, and then, with every mass set to 25 u, melted the middle of the stack at 5000 K, held it at 3200 K for 4.5 ps, cooled it to 1400 K in 9 ps and then to 100 K, and relaxed it. r²SCAN at 500 eV (PAW, Γ point, dipole correction) then relaxed it for up to 12 steps, towards 0.12 eV/Å. Atoms tagged 0 stayed where the potentials put them, and those tagged 2 moved as one body. The undoped stacks' and crystalline oxides' values were calculated beforehand in the DFT code, with the same PAW files. A threshold shift is the vacuum step of a blank, which is the same stack with a layer of HfO₂, less this stack's.", "check_against_measurements": "This method missed its check: for six elements, differences between mean shifts were 0.32 V off, where 0.25 was allowed and predicting no change gives 0.44. That supports a large change's direction, and not its size. The other quantities are unchecked. No measured shift was compared for Ba. No measured shift was compared for Ca.", "limits": "There is no silicon channel, gate metal or fixed charge, and the layer was put at the interface by hand. The potentials have no explicit long-range electrostatics. PET-MAD's energies favour large dipoles more than r²SCAN's do, so it probably exaggerates differences between layers. The slab's free faces can set its gap. The melt's height is fixed by an assumed volume for each oxide, which the added thickness mostly repeats.", "note": "This is one small glass. Its step scatters from glass to glass by 0.6 to 1.2 V, depending on the layer, so only the mean of many is a prediction. A state's shares are as the DFT code divides it among the atoms, and another division would give other shares.", "zero_of_the_shifts": "The blank only adds HfO₂ to HfO₂, which should shift nothing, yet its vacuum step lies 0.26 ± 0.05 V from that of the stack with no layer, for an unknown cause. So the zero of these shifts is unsure by about that much, and those from the blank were mostly more negative than the measured ones.", "threshold_shift_of_all_cells_V": {"mean": -1.093, "standard_error": 0.077, "cells": 128, "mean_from_the_stack_with_no_layer": -0.828}, "r2SCAN": {"vacuum_step_hafnia_less_silica_eV": -0.205, "slab_gap_eV": 3.335, "highest_filled_state_shares": {"O": 0.94, "Si": 0.02, "Hf": 0.0, "Ba": 0.03, "Ca": 0.01}, "lowest_empty_state_shares": {"O": 0.61, "Si": 0.33, "Hf": 0.0, "Ba": 0.02, "Ca": 0.04}, "threshold_shift_V": -0.965, "largest_force_left_eV_per_angstrom": 0.116, "dopants": {"Ba": {"effective_coordination_number": 4.91, "oxygen_bond_angstrom": 2.696, "share_of_its_oxygens_on_Si": 0.5, "share_of_its_oxygens_on_Hf": 0.67}, "Ca": {"effective_coordination_number": 4.33, "oxygen_bond_angstrom": 2.301, "share_of_its_oxygens_on_Si": 0.67, "share_of_its_oxygens_on_Hf": 0.47}}, "Si_O_Si_bridges": 42, "oxygens_on_one_Si": 12, "O_O_bonds": 0}, "structure_from_the_learned_potentials": {"cell_angstrom": [10.5, 10.5, 29.0], "elements": "O O O O O Si Si O O O O O O O Si O O Si O O O Si Si Si Si O O Si O O O Si O Si O O O O O O O Si O O O Si O Si O O Si Si O O Si O Si O O Si Si O O O Si O Si O O Si O Si Hf Hf Hf Hf Hf O O O O Hf O O Hf O Hf Hf Hf O O O O Hf O Hf O O O O O O O O O O O O O O O Hf Hf O Hf O Hf O O O Hf O Hf O O O O Hf O Hf O Hf Hf Hf O O O O O O O O O Hf O Ba O O Ba Ca O O O O Ba O Ca Ca Ca Ba", "tags": "1110111100111110000111101000101100000110110110000100000100101100011000012121212121222121221112221112222122112112122122121111221111112122122122111111111111111111", "positions_angstrom": [[3.016, 8.953, 13.183], [10.088, 8.397, 14.31], [2.148, 4.474, 9.932], [6.349, 4.383, 5.676], [6.931, 9.076, 9.095], [7.038, 8.22, 15.703], [2.794, 4.834, 11.387], [7.602, 9.602, 16.389], [3.03, 7.819, 6.029], [0.044, 4.913, 8.407], [9.94, 0.262, 9.98], [6.861, 3.944, 10.983], [7.921, 4.663, 14.229], [4.439, 4.805, 11.087], [2.451, 10.058, 12.19], [4.617, 9.996, 6.197], [5.6, 1.878, 5.683], [1.66, 4.864, 8.463], [2.139, 3.711, 7.431], [2.468, 6.274, 11.914], [10.314, 5.39, 14.273], [5.351, 3.473, 11.196], [2.64, 9.843, 8.948], [7.954, 4.515, 5.941], [9.06, 5.267, 13.245], [3.749, 8.804, 8.378], [10.024, 2.492, 7.362], [2.183, 3.877, 5.81], [4.833, 2.336, 10.133], [4.959, 3.397, 7.756], [8.77, 9.41, 12.203], [8.326, 3.222, 11.178], [3.728, 3.622, 5.38], [8.817, 10.15, 6.077], [9.662, 0.844, 5.345], [1.021, 2.878, 5.215], [1.15, 9.013, 8.375], [5.062, 2.743, 12.621], [6.282, 6.546, 9.219], [2.187, 6.271, 7.868], [9.286, 4.238, 11.996], [3.494, 2.493, 13.182], [5.723, 0.973, 8.155], [9.974, 8.431, 10.092], [2.812, 9.779, 10.567], [6.803, 7.678, 8.228], [1.872, 5.429, 5.401], [10.202, 9.527, 8.859], [5.679, 7.827, 7.058], [2.548, 3.59, 12.4], [5.149, 3.364, 6.128], [10.038, 2.383, 5.734], [9.385, 9.998, 7.578], [8.171, 4.303, 7.556], [5.798, 0.552, 6.573], [3.153, 0.934, 8.533], [9.48, 3.697, 8.304], [8.848, 3.365, 5.194], [8.036, 1.772, 11.772], [4.233, 8.568, 6.863], [8.815, 8.218, 13.367], [8.981, 3.03, 9.684], [7.244, 10.468, 6.193], [8.555, 5.945, 5.424], [9.135, 7.288, 6.143], [0.812, 9.938, 12.132], [4.49, 1.986, 8.607], [8.223, 7.359, 7.502], [0.26, 7.228, 6.321], [1.817, 6.752, 6.356], [8.934, 8.699, 5.342], [10.03, 9.631, 11.23], [0.851, 1.322, 23.369], [4.599, 4.734, 19.59], [3.446, 3.072, 22.284], [10.408, 8.229, 19.639], [8.694, 6.572, 22.261], [7.823, 6.85, 16.305], [2.33, 4.821, 21.989], [7.354, 3.546, 16.485], [7.574, 4.823, 21.977], [9.286, 4.544, 15.982], [4.817, 3.076, 23.758], [7.259, 10.066, 23.794], [6.111, 1.32, 23.381], [8.87, 10.071, 20.163], [3.447, 6.574, 22.282], [7.569, 2.88, 18.345], [8.692, 10.072, 22.26], [2.003, 3.07, 23.806], [8.835, 4.747, 18.139], [1.128, 8.251, 17.961], [3.741, 8.491, 17.978], [6.111, 4.822, 23.378], [10.061, 3.072, 23.736], [0.856, 4.819, 23.371], [1.8, 10.355, 16.426], [0.578, 5.155, 17.105], [0.956, 6.359, 19.582], [4.856, 1.328, 21.799], [4.856, 8.322, 21.798], [7.26, 6.572, 23.792], [2.002, 6.572, 23.798], [3.568, 10.029, 20.165], [7.576, 8.321, 21.974], [10.103, 1.325, 21.78], [3.619, 3.048, 20.201], [8.85, 3.051, 20.132], [10.104, 8.326, 21.781], [3.46, 4.979, 17.905], [6.161, 5.494, 18.486], [6.113, 8.319, 23.376], [7.779, 6.621, 18.369], [7.259, 3.073, 23.794], [0.855, 8.323, 23.369], [3.951, 6.616, 20.161], [3.444, 10.075, 22.281], [4.815, 10.075, 23.753], [6.537, 8.165, 18.625], [2.001, 10.073, 23.802], [2.445, 9.998, 18.273], [8.915, 6.584, 20.098], [4.888, 1.385, 19.586], [3.558, 1.173, 18.124], [10.062, 6.573, 23.736], [4.815, 6.574, 23.758], [0.769, 2.979, 19.205], [4.84, 8.443, 19.682], [2.518, 6.929, 15.724], [2.039, 6.416, 17.572], [7.395, 8.409, 14.098], [10.318, 4.7, 19.568], [8.692, 3.073, 22.261], [10.18, 1.361, 19.716], [2.328, 1.324, 21.986], [10.104, 4.82, 21.783], [6.412, 1.216, 18.035], [2.33, 8.326, 21.988], [4.854, 4.827, 21.798], [0.852, 10.213, 19.534], [10.059, 10.078, 23.735], [7.575, 1.321, 21.983], [9.064, 8.403, 18.198], [7.546, 10.04, 18.533], [3.59, 2.722, 14.735], [5.328, 5.234, 15.856], [8.799, 6.762, 12.618], [2.956, 1.039, 12.623], [1.92, 2.682, 16.638], [10.269, 9.272, 16.365], [8.95, 1.231, 18.134], [6.056, 10.167, 19.928], [5.483, 7.886, 15.7], [9.876, 2.796, 15.636], [7.687, 1.814, 14.545], [6.02, 3.154, 19.578], [1.428, 7.008, 13.755], [3.552, 8.925, 15.48], [7.508, 0.536, 9.756], [5.021, 7.484, 10.932]]}, "structure_after_r2SCAN": {"cell_angstrom": [10.5, 10.5, 29.0], "elements": "O O O O O Si Si O O O O O O O Si O O Si O O O Si Si Si Si O O Si O O O Si O Si O O O O O O O Si O O O Si O Si O O Si Si O O Si O Si O O Si Si O O O Si O Si O O Si O Si Hf Hf Hf Hf Hf O O O O Hf O O Hf O Hf Hf Hf O O O O Hf O Hf O O O O O O O O O O O O O O O Hf Hf O Hf O Hf O O O Hf O Hf O O O O Hf O Hf O Hf Hf Hf O O O O O O O O O Hf O Ba O O Ba Ca O O O O Ba O Ca Ca Ca Ba", "tags": "1110111100111110000111101000101100000110110110000100000100101100011000012121212121222121221112221112222122112112122122121111221111112122122122111111111111111111", "positions_angstrom": [[2.78, 8.826, 13.084], [9.669, 8.312, 14.132], [2.172, 4.465, 9.904], [6.349, 4.383, 5.676], [6.934, 9.076, 9.069], [6.515, 8.094, 15.357], [2.732, 4.78, 11.397], [7.0, 9.492, 16.065], [3.03, 7.819, 6.029], [0.044, 4.913, 8.407], [9.885, 0.262, 9.954], [6.761, 3.839, 10.932], [7.512, 4.627, 13.907], [4.392, 4.77, 11.202], [2.281, 10.003, 12.156], [4.617, 9.996, 6.197], [5.6, 1.878, 5.683], [1.66, 4.864, 8.463], [2.139, 3.711, 7.431], [2.346, 6.179, 11.969], [9.889, 5.411, 14.162], [5.259, 3.401, 11.222], [2.618, 9.832, 8.926], [7.954, 4.515, 5.941], [8.73, 5.242, 13.049], [3.749, 8.804, 8.378], [10.024, 2.492, 7.362], [2.183, 3.877, 5.81], [4.699, 2.321, 10.125], [4.959, 3.397, 7.756], [8.527, 9.392, 12.024], [8.244, 3.153, 11.114], [3.728, 3.622, 5.38], [8.817, 10.15, 6.077], [9.662, 0.844, 5.345], [1.021, 2.878, 5.215], [1.15, 9.013, 8.375], [4.942, 2.626, 12.627], [6.296, 6.553, 9.234], [2.187, 6.271, 7.868], [9.191, 4.214, 11.868], [3.345, 2.413, 13.153], [5.723, 0.973, 8.155], [9.956, 8.427, 10.077], [2.679, 9.802, 10.543], [6.803, 7.678, 8.228], [1.872, 5.429, 5.401], [10.202, 9.527, 8.859], [5.679, 7.827, 7.058], [2.43, 3.457, 12.284], [5.149, 3.364, 6.128], [10.038, 2.383, 5.734], [9.385, 9.998, 7.578], [8.171, 4.303, 7.556], [5.798, 0.552, 6.573], [3.136, 0.913, 8.477], [9.48, 3.697, 8.304], [8.848, 3.365, 5.194], [7.959, 1.703, 11.705], [4.233, 8.568, 6.863], [8.45, 8.147, 13.132], [8.925, 2.973, 9.631], [7.244, 10.468, 6.193], [8.555, 5.945, 5.424], [9.135, 7.288, 6.143], [0.633, 9.973, 12.147], [4.459, 1.975, 8.588], [8.223, 7.359, 7.502], [0.26, 7.228, 6.321], [1.817, 6.752, 6.356], [8.934, 8.699, 5.342], [9.893, 9.637, 11.204], [0.1, 1.231, 23.093], [3.928, 4.643, 19.336], [2.695, 2.982, 22.008], [9.731, 8.124, 19.396], [7.943, 6.481, 21.985], [7.278, 6.757, 16.02], [1.578, 4.73, 21.712], [6.758, 3.485, 16.185], [6.823, 4.732, 21.7], [8.714, 4.51, 15.757], [4.065, 2.986, 23.481], [6.508, 9.976, 23.518], [5.36, 1.23, 23.104], [8.121, 10.026, 19.885], [2.696, 6.483, 22.005], [6.893, 2.806, 18.057], [7.941, 9.981, 21.984], [1.252, 2.979, 23.529], [8.183, 4.678, 17.871], [0.504, 8.15, 17.75], [3.119, 8.468, 17.694], [5.36, 4.731, 23.101], [9.31, 2.981, 23.46], [0.104, 4.729, 23.095], [1.138, 10.295, 16.191], [-0.032, 5.095, 16.9], [0.261, 6.264, 19.368], [4.105, 1.238, 21.523], [4.105, 8.232, 21.521], [6.509, 6.481, 23.516], [1.25, 6.482, 23.522], [2.853, 9.919, 19.899], [6.824, 8.231, 21.697], [9.352, 1.235, 21.503], [2.924, 2.966, 19.923], [8.124, 2.958, 19.844], [9.353, 8.235, 21.505], [2.815, 4.825, 17.641], [5.505, 5.404, 18.234], [5.361, 8.229, 23.1], [7.113, 6.54, 18.09], [6.508, 2.982, 23.518], [0.104, 8.232, 23.092], [3.21, 6.536, 19.841], [2.693, 9.984, 22.004], [4.064, 9.984, 23.476], [5.86, 8.074, 18.343], [1.249, 9.982, 23.525], [1.759, 9.925, 18.038], [8.203, 6.492, 19.829], [4.201, 1.313, 19.32], [2.882, 1.089, 17.868], [9.311, 6.482, 23.459], [4.064, 6.483, 23.481], [0.056, 2.883, 18.953], [4.162, 8.361, 19.416], [2.017, 6.818, 15.583], [1.433, 6.311, 17.399], [6.968, 8.294, 13.759], [9.623, 4.609, 19.332], [7.941, 2.982, 21.985], [9.452, 1.271, 19.442], [1.577, 1.234, 21.71], [9.352, 4.73, 21.507], [5.733, 1.138, 17.744], [1.579, 8.235, 21.712], [4.103, 4.736, 21.522], [0.124, 10.13, 19.258], [9.308, 9.987, 23.458], [6.824, 1.231, 21.706], [8.406, 8.323, 17.952], [6.851, 9.957, 18.25], [3.332, 2.742, 14.691], [4.649, 5.101, 15.614], [8.467, 6.714, 12.342], [2.856, 0.933, 12.659], [1.336, 2.623, 16.405], [9.654, 9.204, 16.178], [8.264, 1.144, 17.817], [5.351, 10.084, 19.634], [4.97, 7.745, 15.274], [9.337, 2.77, 15.426], [7.24, 1.657, 14.433], [5.33, 3.066, 19.281], [1.044, 6.939, 13.607], [3.07, 8.831, 15.368], [7.478, 0.517, 9.74], [5.152, 7.412, 11.098]]}, "run_times": ["melt and quench of 2 cells with the learned potential PET-MAD, 64 runs (160 atoms): 1,966 to 6,242 s each on 4 vCPUs (AMD EPYC, Intel Xeon).", "r²SCAN relaxation, 128 runs (160 atoms): 118 to 1,112 s each on 16 vCPUs (AMD EPYC, Intel Xeon).", "HSE06 single point, 4 runs (160 atoms): 519 to 1,405 s each on 16 vCPUs (AMD EPYC, Intel Xeon)."]}